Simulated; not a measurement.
{"formula": "C10H9ClN2O", "space_group": "P-1", "property": "band gap", "method": {"name": "HSE06, without phonons or spin–orbit coupling, but for the values that name the coupling", "program": "dft", "known_error": ""}, "notes": ["Coordinates of k are in the reciprocal axes of the conventional cell."], "structure": {"cell": {"a": 5.797, "b": 7.264, "c": 11.185, "alpha": 103.98, "beta": 96.09, "gamma": 101.19}, "sites": [["C", "2i", 0.0157, 0.2854, 0.047], ["C", "2i", 0.0114, 0.9117, 0.2013], ["C", "2i", 0.0265, 0.4496, 0.641], ["C", "2i", 0.1459, 0.583, 0.7558], ["C", "2i", 0.2017, 0.2122, 0.8634], ["C", "2i", 0.2123, 0.5887, 0.3542], ["C", "2i", 0.2148, 0.3111, 0.9874], ["C", "2i", 0.1985, 0.8386, 0.0197], ["C", "2i", 0.2118, 0.9366, 0.1441], ["C", "2i", 0.4141, 0.7143, 0.4498], ["H", "2i", 0.1101, 0.389, 0.5642], ["H", "2i", 0.3574, 0.2317, 0.8181], ["H", "2i", 0.3524, 0.8586, 0.9737], ["H", "2i", 0.3823, 0.4047, 0.0379], ["H", "2i", 0.3516, 0.769, 0.5372], ["H", "2i", 0.3765, 0.0368, 0.1944], ["H", "2i", 0.4023, 0.4363, 0.2294], ["H", "2i", 0.5013, 0.8383, 0.419], ["H", "2i", 0.5492, 0.6345, 0.4679], ["O", "2i", 0.3625, 0.6579, 0.7946], ["N", "2i", 0.034, 0.381, 0.1737], ["N", "2i", 0.2509, 0.493, 0.2407], ["Cl", "2i", 0.0262, 0.0391, 0.3562]], "relaxed_in": "r²SCAN+rVV10", "starting_structure": "a measured one from the Crystallography Open Database"}, "values": {"band_gap_eV": 4.0, "gap_type": "indirect", "valence_top_at": "zone-boundary point k = (0, 0.5, −0.5)", "conduction_bottom_at": "zone-boundary point k = (0, 0.5, 0)", "least_direct_gap_eV": 4.04, "least_direct_gap_at": "zone-boundary point k = (0, 0.5, −0.5)", "band_gap_with_spin_orbit_eV": 4.0}, "ground_state": {"method": "r²SCAN+rVV10", "program": "dft", "energy_above_hull_meV_per_atom": 279, "band_gap_eV": 3.21, "magnetic_order": "none"}, "notes_on_the_results": {"notes": ["At their nearest, the two edges' k-points lie 0.29 Å⁻¹ apart.", "Spin–orbit coupling doesn't change the gap in r²SCAN on this structure, and so is taken not to change HSE06's.", "The remaining notes are on the crystal's structure and ground state.", "Its volume ends 8% smaller than in the measured structure from which it began. The calculation leaves out thermal and zero-point expansion."]}, "run_times": {"this_property": ["HSE06 single point with band energies (46 atoms, 18 k-points, bands at 7 k-points): 32 s on 16 vCPUs (AMD EPYC).", "r²SCAN single point, 2 runs (46 atoms): 10 s (24 k-points) and 16 s (105 k-points) on 16 vCPUs (AMD EPYC).", "r²SCAN single point with band energies, 3 runs (46 atoms, 24 k-points): from 14 s (bands at 117 k-points) to 18 s (bands at 59 k-points) on 16 vCPUs (AMD EPYC), summing to 46 s.", "r²SCAN+SOC single point with band energies (46 atoms, 24 k-points, with a search for the band edges over many further k-points): 18 s on 16 vCPUs (AMD EPYC).", "Together these used 33 vCPU-minutes.", "Of these, the runs added for a study of the band edges with spin–orbit coupling (methods run: r²SCAN, r²SCAN+SOC) used 24 vCPU-minutes.", "A calculation may also rest on runs that weren't added for it."]}}